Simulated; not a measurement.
{"formula": "CaRu4P12", "space_group": "Im-3", "property": "optical response and colour of a metal", "method": {"name": "r²SCAN", "program": "dft", "known_error": "In our tests on 21 metals, its reflectance near 633 nm missed the measured one by 4 percentage points in the median, but by 19 to 28 in copper, TiN and AuAl₂, and in an earlier test by 38 in VN."}, "notes": ["The spectrum is that of independent particles, without local fields or spin–orbit coupling. The free electrons' damping isn't calculated, but taken as 0.1 eV. The transitions between bands are smeared by 0.1 eV, and their lifetimes, which would smooth peaks and dips, are left out.", "A reflectance is a flat surface's at normal incidence, and the colour is that of its mirror reflection in daylight. They and ε are means over polarisations. The film is free-standing and has that mean ε, and the sunlight is AM1.5G. The sphere is far smaller than the wavelength, and a value for a range is a mean over photon energy. The dip is the lowest clear local minimum from 390 to 750 nm, and its place is only rough.", "The lowest plasmon is taken as the first energy at which ε₁ rises through zero with an ε₂ under 2, or under 5 if that zero is sharp. The strongest peak of energy loss can lie far higher. Over 8 eV ε₁ often grazes zero, so the plasmon can be many eV wide, and another zero could have counted. Its energy hasn't been tested against measurement."], "values": {"unscreened_plasma_energy_of_free_electrons_eV": 1.87, "lowest_plasmon_eV": 21.77, "interband_onset_eV": null, "reflectance_percent": {"450 nm": 44, "550 nm": 39, "633 nm": 35, "650 nm": 34}, "permittivity_at_633_nm": {"ε1": 15, "ε2": 3.7}, "dip_in_reflectance": {"wavelength_nm": 700, "reflectance_percent": 31}, "interband_ε2": {"0.5 eV": 23, "0.75 eV": 22, "1 eV": 15, "1.25 eV": 7.9, "1.5 eV": 7.3, "2 eV": 4.2, "3 eV": 16, "5 eV": 16}, "colour_CIELAB": {"L*": 69, "a*": -1, "b*": -6, "C*": 6}, "sunlight_absorbed_by_an_opaque_piece_percent": 61, "daylight_through_a_10_nm_film_percent": 40, "absorption_of_a_small_sphere_in_water_um2_per_um3": {"400 to 700 nm": 4.4, "700 to 1350 nm": 5.2}, "mean_interband_ε2_from_800_to_2500_nm": 14}, "structure": {"cell": {"a": 8.059}, "sites": [["Ca", "2a", 0, 0, 0], ["Ru", "8c", 0.25, 0.25, 0.25], ["P", "24g", 0, 0.1426, 0.3589]], "relaxed_in": "r²SCAN", "starting_structure": "a calculated one from the Alexandria database"}, "ground_state": {"method": "r²SCAN", "program": "dft", "energy_above_hull_meV_per_atom": 29, "magnetic_order": "none"}, "notes_on_the_results": {"notes": ["The mean ε₁ first rises through zero at 0.27 eV, but with an ε₂ of 35 that is too damped to count as a plasmon. The lowest zero that is sharp, or has little loss, is the plasmon at 21.77 eV.", "Up to 8 eV, the mean ε₂ of the transitions between bands has a local peak of 23 at 4.5 eV. It is already over 1 at 0.3 eV, the lowest energy that is looked at, so no onset is given. A clear window, in which it stays under 1 just above the plasmon, is looked for only where the plasmon lies under 5 eV.", "Between 0.5 and 5 eV, a small sphere of it in water absorbs with its most prominent peak at 1.08 eV, where its cross-section for each volume is 6.8 μm² per μm³ and ε is 4.5 + 11i. By 5 eV that cross-section has risen further, to 34. The sphere's plasmon needs ε₁ near −3.5 and a small ε₂."]}, "run_times": {"this_property": ["r²SCAN single point with independent-particle optics (17 atoms, 256 k-points, 105 empty bands, k·p interpolation between the k-points): 19 min on 4 vCPUs (AMD EPYC)."]}}